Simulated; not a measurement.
{"formula": "ScZr4N5", "space_group": "I4/m", "property": "pair of antisites", "of": {"defect": "Sc and Zr on each other's sites", "charge": 0}, "method": {"name": "r²SCAN supercell, relaxed in a fixed cell", "program": "dft", "known_error": "It wasn't checked against measurement; in our tests larger cells changed it by up to 0.52 eV, and may change it by more where the two atoms aren't neighbours or leave their sites."}, "notes": ["Two nearby atoms of unlike elements, from among Sc and Zr, were exchanged in a supercell of 80 atoms that repeats every 10.2 Å, and all atoms were relaxed in the fixed cell."], "values": {"energy_to_exchange_two_nearby_atoms_eV": 0.06}, "structure": {"cell": {"a": 7.218, "c": 4.571}, "sites": [["Sc", "2a", 0, 0, 0], ["Zr", "8h", 0.2009, 0.3976, 0], ["N", "2b", 0, 0, 0.5], ["N", "8h", 0.0977, 0.7024, 0]], "relaxed_in": "r²SCAN", "starting_structure": "a calculated one from the Alexandria database"}, "ground_state": {"method": "r²SCAN", "program": "dft", "energy_above_hull_meV_per_atom": 5, "magnetic_order": "none"}, "notes_on_the_results": {"notes": ["The cheapest pair is Sc–Zr (3.22 Å), whose exchange takes 0.06 eV.", "The mean distance to the atoms that were nearest to each site goes from 2.27 to 2.29 Å with Zr on Sc's site (6 N) and from 2.29 to 2.27 Å with Sc on Zr's site (6 N).", "A learned potential (PET-OMat) gave DFT its first guesses, and found no other low minimum by pushing the atoms around this pair, leaving aside any in which it goes back. Also relaxed: Sc–Zr (3.23 Å), 0.01 eV higher."]}, "run_times": {"this_property": ["The learned potential PET-OMat, relaxations of a supercell with an antisite pair (80 atoms, 2 defect positions): 24 s on 16 vCPUs (AMD EPYC).", "r²SCAN relaxation in a fixed cell, 3 runs (80 atoms, 16 k-points, 4 steps): 45 to 57 s each on 16 vCPUs (AMD EPYC), summing to 2.5 min.", "r²SCAN single point, 4 runs (80 atoms): from 45 s (16 k-points, spin-polarised) to 4.8 min (144 k-points) on 16 vCPUs (AMD EPYC), summing to 11 min.", "r²SCAN single point, 4 runs: from 27 s (10 atoms, 128 k-points) to 3.4 min (80 atoms, 16 k-points, spin-polarised) on 4 vCPUs, summing to 9.4 min.", "Together these used 4.2 vCPU-hours.", "Its runs, timed or not, include those on the perfect crystal."]}}